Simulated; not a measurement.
{"formula": "LiSbF6", "space_group": "R-3", "property": "point defect", "of": {"defect": "interstitial F"}, "method": {"name": "DD-RSH-CAM supercell at one k-point, with the atoms held where r²SCAN left them after a search in PBEsol, and corrected for its size", "program": "Our DFT code for the hybrid's energies, with VASP 6.6.1 for the search and the defect's orbitals, our DFT code for the band gap and the permittivities, and pydefect 0.10.1 for the correction", "known_error": "This sort of defect wasn't checked systematically, but donors' levels deeper than 0.1 eV were 0.4 eV from measured ones on average, and anion vacancies' 0.2 eV. Those checks against measurement, and any on this hybrid's levels in the notes, took its energies from VASP, and weren't repeated with our DFT code's, which are used here."}, "notes": ["Charges from +1 to −1 were calculated, in a supercell of 64 atoms whose images lie 10.2 Å apart. There, at one mean-value k-point, away from Γ, VASP relaxed nine defect structures with PBEsol, and then, with r²SCAN, the best at each charge that the defect held. A relaxation stops, often at its first step in the second functional, once it is predicted to gain under 4 meV more in the first or 8 meV in the second, and that gain is counted. One that runs out of steps may have up to 50 meV left. The size correction (after Kumagai and Oba) uses a static permittivity of 4.7 to 5.2 by axis.", "Each charge's spin was chosen at a k-point that splits degenerate levels, and in PBEsol unless another came close there, so a higher one may be the true one. Only its likeliest places were calculated, so a lower one may have been missed. Only the nearest neighbours are listed, so longer bonds may be left out.", "The remaining notes are on the crystal's structure and ground state.", "The gap of a halide in r²SCAN is typically 25 to 35% too narrow, by our tests."], "caution": "Some of these results are doubtful; see the notes after them.", "values": {"host_band_gap_eV": 12.64, "stable_charges": [1, 0, -1], "transition_levels": [{"charges": "+1/0", "above_valence_band_eV": 3.91, "below_conduction_band_eV": 8.73}, {"charges": "0/-1", "above_valence_band_eV": 6.56, "below_conduction_band_eV": 6.08}]}, "structure": {"cell": {"a": 5.09, "c": 13.609}, "sites": [["Li", "3a", 0, 0, 0], ["Sb", "3b", 0, 0, 0.5], ["F", "18f", 0.0113, 0.3856, 0.2471]], "relaxed_in": "r²SCAN", "starting_structure": "a calculated one from the Materials Project"}, "ground_state": {"method": "r²SCAN", "program": "our DFT code", "energy_above_hull_meV_per_atom": 0, "magnetic_order": "none"}, "notes_on_the_results": {"notes": ["VASP then ran DD-RSH-CAM on three of the defect's structures and on the perfect cell, with the atoms held. Those are the states that were stable in r²SCAN or might become so, and the hybrid hasn't tested any other charge. The valence-band top is the perfect cell's highest level, moved by r²SCAN's step from its k-point to the true top, and the gap of 12.6 eV is DD-RSH-CAM's by our DFT code. These values leave out spin–orbit coupling, which hardly changes the ground state's gap. DD-RSH-CAM's share of exact exchange falls from 100% at short range to 49% at long range, which is the inverse of the crystal's electronic permittivity, and is half way between at 0.3 Å. Our DFT code then ran each of VASP's DD-RSH-CAM supercells again, with its own PAW files, starting from VASP's spins, and sought no other spin. The hybrid's energies and forces, the potentials for its size corrections and the perfect cell's levels are all our DFT code's. VASP's runs give only the shapes and heights of the defect's orbitals, which decide whether a state counts, and the atoms' shares of the spin.", "As the Fermi level rises through the gap, the defect's charge goes from +1 to 0, then −1. (+1/0) lies 3.91 eV above the valence-band top and 8.73 eV below the conduction-band bottom. (0/−1) lies 6.56 eV above the valence-band top and 6.08 eV below the conduction-band bottom.", "Counting from the valence-band top, the study from r²SCAN's energies, in HSE06's gap of 7.8 eV, has (+1/0) at 1.78 eV; (0/−1) at 3.57 eV. That puts (+1/0) 5.99 eV and (0/−1) 4.19 eV below HSE06's conduction-band bottom. That study's figures are by VASP.", "At a charge of −1, it has 1 Sb at 1.93 Å and 3 F at 2.34 Å. At a charge of 0, with one unpaired electron and 94% of the atoms' spin on two F, it has 2 F at 1.91 to 2.31 Å, 1 Li at 2.03 Å and 1 Sb at 2.07 Å, and one F atom has moved 1.1 Å away from it. At a charge of +1, it has 2 F at 1.70 Å.", "At a charge of +1, DD-RSH-CAM leaves a force of 2.1 eV/Å, net of any in the perfect cell, on an atom, so that state might gain up to some tenths of an eV by relaxing.", "In the study in r²SCAN, the last hole at a charge of +1 is bound hardly more deeply, if at all, than one that traps itself in the perfect crystal, which gains 1.75 eV with its self-interaction avoided. So it may belong or pass to the host, and that charge may not be stable. In our tests on seven alkali halides, DD-RSH-CAM's gap was within 0.45 eV of the measured one in five, and 0.8 and 1.3 eV too wide in the two fluorides. So this gap may be too wide, and levels may lie nearer one edge or both than is given.", "The remaining notes are on the crystal's structure and ground state.", "Learned potentials relaxed some other structures of this formula and put them higher, and DFT didn't calculate them, so one may still be lower."]}, "run_times": {"this_property": ["Our DFT code, r²SCAN DFPT permittivity and Born charges with their ground state (8 atoms, 98 k-points, further k-points of its own for the field's response): 9 s on 16 vCPUs (AMD EPYC).", "Our DFT code, RPA@r²SCAN dielectric matrix at one q-point with its ground state (8 atoms, 9 k-points, 913 empty bands, 150 eV screening cutoff): 10 s on 16 vCPUs (Intel Xeon).", "Our DFT code, DD-RSH-CAM single point (8 atoms, 4×4×4 k-mesh): 32 s on 16 vCPUs (Intel Xeon).", "Our DFT code, DD-RSH-CAM's screened stand-in single point with band energies (8 atoms, 4×4×4 k-mesh, bands at 1 k-point): 19 s on 16 vCPUs (AMD EPYC).", "Our DFT code, r²SCAN single point (8 atoms, 98 k-points): 5 s on 4 vCPUs (AMD EPYC).", "Our DFT code, HSE06 single point with band energies (8 atoms, 4×4×4 k-mesh, bands at 1 k-point): 11 s on 16 vCPUs (AMD EPYC).", "Our DFT code, r²SCAN single point with band energies (8 atoms, 6×6×6 k-mesh, bands at 4 k-points): 4 s on 4 vCPUs (AMD EPYC).", "Our DFT code, r²SCAN DFPT Γ-point phonons, permittivity and Born charges with their ground state (8 atoms, 98 k-points, further k-points of its own for the field's response): 11 s on 16 vCPUs (AMD EPYC).", "pydefect, finite-size charge corrections, 13 runs: 2 to 3 s each on 4 vCPUs (AMD EPYC), summing to 31 s.", "Our DFT code, DD-RSH-CAM single point of a supercell, 4 runs (1 k-point): from 2.4 min (65 atoms) to 12 min (65 atoms, spin-polarised) on 4 vCPUs (Intel Xeon), summing to 20 min.", "Its runs, timed or not, include those on the perfect crystal, and the semilocal search for the defect's structures."]}}